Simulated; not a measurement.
{"material": "amorphous SiO₂/largely crystalline HfO₂ with an oxide layer of 50% Y and 50% Zr", "family": "dipole layers between amorphous silica and largely crystalline hafnia", "design": {"dopant": "Y", "codopant": "Zr", "share": 50}, "added_cations_1e14_per_cm2": {"Y": 3.63, "Zr": 3.63}, "method": "Learned potentials made this structure. NEP89 quenched the two films, and PET-MAD relaxed them, and then, with every mass set to 25 u, melted the middle of the stack at 5000 K, held it at 3200 K for 4.5 ps, cooled it to 1400 K in 9 ps and then to 100 K, and relaxed it. r²SCAN at 500 eV (PAW, Γ point, dipole correction) then relaxed it for up to 12 steps, towards 0.12 eV/Å. Atoms tagged 0 stayed where the potentials put them, and those tagged 2 moved as one body. The undoped stacks' and crystalline oxides' values were calculated beforehand in the DFT code, with the same PAW files. A threshold shift is the vacuum step of a blank, which is the same stack with a layer of HfO₂, less this stack's.", "check_against_measurements": "This method missed its check: for six elements, differences between mean shifts were 0.32 V off, where 0.25 was allowed and predicting no change gives 0.44. That supports a large change's direction, and not its size. The other quantities are unchecked. Measured with Y alone, in other stacks: −0.14 V for 0.1 nm of its oxide, and −0.22 V for 0.7 nm (Zheng et al., IEEE Transactions on Electron Devices, 2022). No measured shift was compared for Zr.", "limits": "There is no silicon channel, gate metal or fixed charge, and the layer was put at the interface by hand. The potentials have no explicit long-range electrostatics. PET-MAD's energies favour large dipoles more than r²SCAN's do, so it probably exaggerates differences between layers. The slab's free faces can set its gap. The melt's height is fixed by an assumed volume for each oxide, which the added thickness mostly repeats.", "note": "This is one small glass. Its step scatters from glass to glass by 0.6 to 1.2 V, depending on the layer, so only the mean of many is a prediction. A state's shares are as the DFT code divides it among the atoms, and another division would give other shares.", "zero_of_the_shifts": "The blank only adds HfO₂ to HfO₂, which should shift nothing, yet its vacuum step lies 0.26 ± 0.05 V from that of the stack with no layer, for an unknown cause. So the zero of these shifts is unsure by about that much, and those from the blank were mostly more negative than the measured ones.", "threshold_shift_of_all_cells_V": {"mean": -0.286, "standard_error": 0.068, "cells": 128, "mean_from_the_stack_with_no_layer": -0.021}, "r2SCAN": {"vacuum_step_hafnia_less_silica_eV": -1.357, "slab_gap_eV": 4.329, "highest_filled_state_shares": {"Si": 0.01, "O": 0.94, "Hf": 0.03, "Zr": 0.01, "Y": 0.02}, "lowest_empty_state_shares": {"Si": 0.01, "O": 0.38, "Hf": 0.19, "Zr": 0.38, "Y": 0.03}, "threshold_shift_V": -0.337, "largest_force_left_eV_per_angstrom": 0.032, "dopants": {"Y": {"effective_coordination_number": 4.98, "oxygen_bond_angstrom": 2.22, "share_of_its_oxygens_on_Si": 0.5, "share_of_its_oxygens_on_Hf": 0.64}, "Zr": {"effective_coordination_number": 5.94, "oxygen_bond_angstrom": 2.126, "share_of_its_oxygens_on_Si": 0.43, "share_of_its_oxygens_on_Hf": 0.61}}, "Si_O_Si_bridges": 39, "oxygens_on_one_Si": 18, "O_O_bonds": 0}, "structure_from_the_learned_potentials": {"cell_angstrom": [10.5, 10.5, 29.0], "elements": "Si O O O O O Si O O O O O Si Si O Si O O O Si O O O Si O Si Si Si O O Si Si O Si Si Si O O O Si Si O Si O O Si O O O O O Si O Si O O O O Si O Si O Si O O O O O O O O O O O O O O O Hf Hf O O O O O Hf Hf Hf Hf O O O O O O O Hf O Hf Hf O Hf O Hf Hf O O O O O Hf O O O O O O Hf O O O Hf O O Hf Hf O Hf O O Hf O Hf Hf O Hf O O O O O O Hf Hf O O O O O O Zr Zr O Y O O O Zr Zr O O Y Y O O Y", "tags": "1101111100111111100001001000011101100010000010000010101010100010111001111112221212212121112122112122222122211121121221121211111222122122111222111111111111111111111111", "positions_angstrom": [[9.912, 2.11, 11.646], [0.606, 6.206, 12.485], [5.498, 1.942, 7.689], [5.098, 8.088, 11.939], [7.667, 3.778, 10.79], [3.547, 7.999, 9.828], [2.534, 6.818, 9.333], [10.454, 3.619, 11.837], [8.62, 5.064, 6.589], [3.021, 6.167, 7.895], [3.714, 0.955, 12.672], [7.802, 6.056, 12.05], [4.905, 8.628, 10.43], [7.152, 2.946, 12.063], [0.37, 4.33, 14.272], [9.404, 3.198, 16.556], [5.624, 5.35, 10.697], [2.45, 4.68, 5.686], [6.457, 4.384, 7.918], [3.416, 8.642, 6.15], [3.221, 0.674, 7.329], [7.986, 5.861, 9.27], [1.993, 8.897, 6.946], [6.089, 3.212, 6.866], [8.108, 2.223, 16.319], [8.752, 9.887, 7.211], [2.376, 6.126, 6.38], [6.188, 8.374, 7.701], [5.011, 3.895, 5.863], [3.838, 1.956, 9.922], [0.254, 7.308, 13.627], [4.54, 1.117, 11.299], [9.232, 0.253, 5.912], [7.253, 5.373, 10.666], [0.855, 4.604, 12.76], [0.744, 7.982, 7.472], [3.233, 3.182, 7.682], [9.786, 8.64, 7.384], [1.101, 7.55, 9.004], [7.53, 5.58, 7.705], [8.826, 3.444, 6.49], [0.48, 1.343, 7.529], [0.002, 1.269, 5.969], [3.533, 9.895, 5.12], [1.35, 7.223, 14.877], [3.462, 3.5, 6.082], [7.404, 2.807, 6.019], [4.726, 8.61, 7.083], [8.807, 0.345, 8.53], [3.287, 2.171, 5.175], [4.234, 8.882, 14.462], [3.953, 1.818, 8.23], [0.243, 0.911, 12.32], [2.821, 0.724, 5.722], [2.492, 5.608, 10.364], [9.991, 2.781, 5.562], [5.723, 2.217, 11.637], [9.069, 2.975, 8.032], [5.548, 8.544, 13.452], [6.768, 6.92, 7.283], [9.789, 1.638, 8.589], [0.836, 6.633, 6.542], [0.271, 10.377, 13.54], [7.237, 9.408, 7.037], [4.873, 10.257, 10.538], [10.195, 1.845, 10.093], [2.806, 1.918, 16.07], [3.229, 7.18, 5.469], [1.272, 0.677, 5.208], [6.955, 3.811, 13.415], [8.387, 1.872, 12.27], [6.087, 8.405, 9.326], [9.197, 6.952, 17.989], [6.638, 7.518, 18.445], [9.27, 1.837, 20.206], [10.17, 5.356, 23.831], [2.113, 5.362, 23.87], [7.681, 3.614, 22.062], [2.007, 3.648, 15.23], [0.965, 0.106, 23.451], [9.666, 0.161, 14.69], [10.208, 3.606, 21.874], [2.114, 8.856, 23.87], [3.94, 6.678, 17.948], [4.915, 5.368, 23.812], [0.609, 0.035, 16.415], [3.546, 8.861, 22.336], [10.36, 3.8, 19.865], [2.462, 5.271, 18.531], [3.744, 1.879, 20.155], [4.916, 1.867, 23.814], [1.591, 5.003, 16.611], [10.207, 7.108, 21.874], [4.956, 7.113, 21.854], [2.551, 9.738, 16.379], [1.299, 6.98, 17.967], [8.798, 5.364, 22.358], [9.043, 8.853, 20.057], [8.798, 1.864, 22.358], [0.966, 7.109, 23.453], [7.684, 7.116, 22.063], [6.206, 0.116, 23.446], [4.915, 8.865, 23.81], [10.436, 10.386, 19.78], [0.967, 3.608, 23.453], [2.427, 0.108, 22.052], [4.955, 3.611, 21.858], [1.091, 8.823, 20.01], [3.879, 4.323, 15.232], [9.217, 3.382, 18.222], [6.208, 3.615, 23.445], [9.304, 0.262, 18.025], [6.404, 1.935, 20.122], [7.355, 5.366, 23.875], [6.933, 10.365, 18.803], [2.43, 3.611, 22.056], [10.171, 8.864, 23.83], [10.483, 7.212, 19.71], [6.591, 5.039, 15.9], [2.117, 1.857, 23.87], [1.062, 5.496, 20.01], [6.208, 7.116, 23.443], [9.045, 5.341, 20.166], [3.755, 5.299, 20.185], [5.07, 7.02, 19.599], [2.848, 1.831, 18.18], [1.272, 0.605, 18.371], [3.547, 1.86, 22.338], [7.358, 1.867, 23.88], [7.68, 0.117, 22.064], [5.215, 3.585, 19.727], [7.355, 8.867, 23.876], [3.546, 5.363, 22.338], [5.176, 0.197, 19.731], [2.427, 7.111, 22.051], [8.798, 8.866, 22.357], [4.336, 8.869, 20.109], [6.239, 7.232, 14.116], [1.595, 0.246, 14.397], [4.954, 0.114, 21.857], [10.175, 1.858, 23.827], [10.206, 0.104, 21.871], [7.821, 1.723, 18.633], [5.37, 3.48, 16.173], [6.496, 3.294, 18.042], [9.375, 6.861, 14.441], [4.397, 0.634, 17.997], [10.253, 8.773, 16.633], [7.331, 9.434, 16.16], [6.24, 5.29, 19.785], [7.531, 5.769, 14.041], [3.69, 0.426, 14.752], [9.222, 4.807, 16.241], [7.459, 0.556, 14.834], [1.563, 3.343, 18.89], [2.415, 4.105, 12.846], [5.363, 1.615, 15.239], [0.004, 6.527, 16.402], [8.122, 8.915, 17.791], [6.343, 9.925, 13.391], [0.276, 2.43, 16.192], [3.141, 7.761, 16.154], [3.871, 4.28, 11.109], [0.234, 8.821, 13.039], [4.004, 3.676, 17.958], [7.594, 5.41, 18.076]]}, "structure_after_r2SCAN": {"cell_angstrom": [10.5, 10.5, 29.0], "elements": "Si O O O O O Si O O O O O Si Si O Si O O O Si O O O Si O Si Si Si O O Si Si O Si Si Si O O O Si Si O Si O O Si O O O O O Si O Si O O O O Si O Si O Si O O O O O O O O O O O O O O O Hf Hf O O O O O Hf Hf Hf Hf O O O O O O O Hf O Hf Hf O Hf O Hf Hf O O O O O Hf O O O O O O Hf O O O Hf O O Hf Hf O Hf O O Hf O Hf Hf O Hf O O O O O O Hf Hf O O O O O O Zr Zr O Y O O O Zr Zr O O Y Y O O Y", "tags": "1101111100111111100001001000011101100010000010000010101010100010111001111112221212212121112122112122222122211121121221121211111222122122111222111111111111111111111111", "positions_angstrom": [[10.1, 2.143, 11.609], [0.857, 6.272, 12.037], [5.498, 1.942, 7.689], [5.171, 7.952, 11.821], [7.867, 3.664, 10.715], [3.542, 8.024, 9.78], [2.548, 6.821, 9.32], [10.48, 3.684, 11.888], [8.62, 5.064, 6.589], [3.021, 6.167, 7.895], [3.924, 1.024, 12.592], [8.196, 5.91, 11.915], [4.927, 8.589, 10.373], [7.344, 2.849, 11.998], [0.918, 4.771, 14.07], [9.839, 3.072, 15.931], [5.881, 5.313, 10.687], [2.45, 4.68, 5.686], [6.457, 4.384, 7.918], [3.416, 8.642, 6.15], [3.221, 0.674, 7.329], [8.133, 5.813, 9.202], [1.993, 8.897, 6.946], [6.089, 3.212, 6.866], [8.577, 2.05, 15.797], [8.752, 9.887, 7.211], [2.376, 6.126, 6.38], [6.188, 8.374, 7.701], [5.011, 3.895, 5.863], [3.935, 1.958, 9.899], [0.613, 7.387, 13.204], [4.705, 1.1, 11.21], [9.232, 0.253, 5.912], [7.498, 5.273, 10.608], [1.086, 4.72, 12.468], [0.744, 7.982, 7.472], [3.233, 3.182, 7.682], [9.786, 8.64, 7.384], [1.103, 7.527, 9.002], [7.53, 5.58, 7.705], [8.826, 3.444, 6.49], [0.48, 1.343, 7.529], [0.002, 1.269, 5.969], [3.533, 9.895, 5.12], [1.788, 7.3, 14.375], [3.462, 3.5, 6.082], [7.404, 2.807, 6.019], [4.726, 8.61, 7.083], [8.807, 0.345, 8.53], [3.287, 2.171, 5.175], [4.697, 8.807, 14.293], [3.953, 1.818, 8.23], [0.632, 1.063, 12.188], [2.821, 0.724, 5.722], [2.652, 5.574, 10.305], [9.991, 2.781, 5.562], [5.96, 2.122, 11.481], [9.069, 2.975, 8.032], [5.901, 8.426, 13.209], [6.768, 6.92, 7.283], [9.789, 1.638, 8.589], [0.836, 6.633, 6.542], [0.687, 10.323, 13.203], [7.237, 9.408, 7.037], [4.889, 10.213, 10.465], [10.292, 1.909, 10.047], [3.202, 1.843, 15.636], [3.229, 7.18, 5.469], [1.272, 0.677, 5.208], [7.162, 3.698, 13.369], [8.602, 1.778, 12.242], [6.128, 8.373, 9.309], [9.812, 6.693, 17.407], [7.279, 7.353, 17.995], [9.86, 1.701, 19.64], [10.818, 5.186, 23.264], [2.76, 5.192, 23.304], [8.329, 3.444, 21.496], [2.499, 3.525, 14.655], [1.612, -0.063, 22.884], [10.082, 0.001, 14.361], [10.855, 3.436, 21.307], [2.762, 8.686, 23.304], [4.533, 6.536, 17.45], [5.562, 5.198, 23.245], [1.04, -0.078, 16.014], [4.193, 8.691, 21.769], [10.959, 3.629, 19.288], [3.077, 5.11, 18.0], [4.365, 1.711, 19.603], [5.564, 1.698, 23.247], [2.188, 4.81, 16.13], [10.854, 6.938, 21.308], [5.603, 6.943, 21.287], [3.028, 9.744, 16.127], [1.907, 6.826, 17.373], [9.446, 5.194, 21.792], [9.643, 8.667, 19.491], [9.445, 1.694, 21.791], [1.613, 6.939, 22.886], [8.331, 6.946, 21.496], [6.854, -0.054, 22.879], [5.562, 8.695, 23.243], [11.005, 10.224, 19.247], [1.614, 3.438, 22.886], [3.074, -0.062, 21.486], [5.602, 3.441, 21.291], [1.692, 8.68, 19.392], [4.397, 4.072, 14.598], [9.842, 3.252, 17.6], [6.855, 3.445, 22.878], [9.859, 0.138, 17.474], [7.001, 1.766, 19.574], [8.002, 5.196, 23.308], [7.536, 10.208, 18.251], [3.077, 3.441, 21.489], [10.818, 8.694, 23.263], [11.1, 7.055, 19.106], [6.971, 5.094, 15.627], [2.764, 1.687, 23.303], [1.655, 5.351, 19.438], [6.855, 6.946, 22.876], [9.654, 5.162, 19.612], [4.363, 5.113, 19.64], [5.686, 6.858, 19.073], [3.425, 1.679, 17.682], [1.76, 0.604, 17.936], [4.194, 1.691, 21.772], [8.005, 1.697, 23.314], [8.327, -0.053, 21.497], [5.813, 3.419, 19.169], [8.002, 8.697, 23.309], [4.193, 5.193, 21.771], [5.782, 0.03, 19.152], [3.074, 6.941, 21.484], [9.445, 8.697, 21.79], [4.936, 8.71, 19.559], [6.661, 7.152, 13.829], [2.028, -0.053, 14.068], [5.602, -0.056, 21.29], [10.822, 1.688, 23.26], [10.853, -0.066, 21.304], [8.395, 1.573, 18.083], [5.941, 3.388, 15.596], [7.084, 3.151, 17.512], [9.793, 6.932, 14.104], [4.993, 0.484, 17.423], [10.803, 8.636, 16.286], [7.85, 9.182, 15.669], [6.83, 5.119, 19.305], [7.981, 5.725, 13.897], [4.141, 0.317, 14.556], [9.507, 4.647, 15.58], [7.878, 0.348, 14.389], [2.193, 3.201, 18.391], [2.542, 3.941, 12.473], [5.869, 1.439, 14.849], [0.58, 6.253, 15.795], [8.734, 8.717, 17.263], [6.699, 9.779, 12.945], [0.704, 2.39, 15.418], [3.505, 7.738, 15.89], [4.111, 4.255, 10.896], [0.548, 8.851, 12.514], [4.593, 3.522, 17.392], [8.177, 5.241, 17.628]]}, "run_times": ["melt and quench of 2 cells with the learned potential PET-MAD, 64 runs (166 atoms): 2,063 to 6,118 s each on 4 vCPUs (AMD EPYC, Intel Xeon).", "r²SCAN relaxation, 128 runs (166 atoms): 125 to 1,102 s each on 16 vCPUs (AMD EPYC, Intel Xeon).", "HSE06 single point, 4 runs (166 atoms): 423 to 1,475 s each on 16 vCPUs (AMD EPYC, Intel Xeon)."]}